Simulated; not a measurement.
{"material": "amorphous SiO₂/largely crystalline HfO₂ with an oxide layer of 75% Ti and 25% Eu", "family": "dipole layers between amorphous silica and largely crystalline hafnia", "design": {"dopant": "Eu", "codopant": "Ti", "share": 75}, "added_cations_1e14_per_cm2": {"Eu": 1.81, "Ti": 5.44}, "method": "Learned potentials made this structure. NEP89 quenched the two films, and PET-MAD relaxed them, and then, with every mass set to 25 u, melted the middle of the stack at 5000 K, held it at 3200 K for 4.5 ps, cooled it to 1400 K in 9 ps and then to 100 K, and relaxed it. r²SCAN in VASP at 420 eV (PAW, Γ point, dipole correction) then relaxed it for up to 12 steps, towards 0.12 eV/Å. Atoms tagged 0 stayed where the potentials put them, and those tagged 2 moved as one body. A threshold shift is the vacuum step of a blank, which is the same stack with a layer of HfO₂, less this stack's. The learned potential is poor for open 4f shells, so it melted Y in place of Eu, and only the DFT relaxation tells the two apart. There Eu is trivalent, with its 4f electrons held in the core, so their levels are left out of the gap. Our DFT code has no PAW file of Eu, Gd or Yb with 4f in the core, so VASP calculated these cells. The undoped ones are our DFT code's.", "check_against_measurements": "This method missed its check: for six elements, differences between mean shifts were 0.32 V off, where 0.25 was allowed and predicting no change gives 0.44. That supports a large change's direction, and not its size. The other quantities are unchecked. No measured shift was compared for Eu. Measured with Ti alone, in other stacks: about +0.25 V for 1 nm of its oxide (Maeng et al., Applied Physics Letters 96, 082905, 2010).", "limits": "There is no silicon channel, gate metal or fixed charge, and the layer was put at the interface by hand. The potentials have no explicit long-range electrostatics. PET-MAD's energies favour large dipoles more than r²SCAN's do, so it probably exaggerates differences between layers. The slab's free faces can set its gap. The melt's height is fixed by an assumed volume for each oxide, which the added thickness mostly repeats.", "note": "This is one small glass. Its step scatters from glass to glass by 0.6 to 1.2 V, depending on the layer, so only the mean of many is a prediction. A state's shares are of its weight inside VASP's PAW spheres, and another division would give other shares.", "zero_of_the_shifts": "The blank only adds HfO₂ to HfO₂, which should shift nothing, yet its vacuum step lies 0.26 ± 0.05 V from that of the stack with no layer, for an unknown cause. So the zero of these shifts is unsure by about that much, and those from the blank were mostly more negative than the measured ones. This layer's mean shift is negative from the blank and positive from the stack with no layer, so the calculation doesn't show which way it moves a threshold.", "threshold_shift_of_all_cells_V": {"mean": -0.197, "standard_error": 0.057, "cells": 125, "mean_from_the_stack_with_no_layer": 0.061}, "r2SCAN": {"vacuum_step_hafnia_less_silica_eV": -1.404, "slab_gap_eV": 2.899, "highest_filled_state_shares": {"Si": 0.0, "O": 0.93, "Hf": 0.02, "Ti": 0.03, "Eu": 0.02}, "lowest_empty_state_shares": {"Si": 0.0, "O": 0.08, "Hf": 0.02, "Ti": 0.88, "Eu": 0.01}, "threshold_shift_V": -0.076, "largest_force_left_eV_per_angstrom": 0.485, "dopants": {"Eu": {"effective_coordination_number": 6.44, "oxygen_bond_angstrom": 2.371, "share_of_its_oxygens_on_Si": 0.07, "share_of_its_oxygens_on_Hf": 0.86}, "Ti": {"effective_coordination_number": 4.06, "oxygen_bond_angstrom": 1.859, "share_of_its_oxygens_on_Si": 0.22, "share_of_its_oxygens_on_Hf": 0.65}}, "Si_O_Si_bridges": 44, "oxygens_on_one_Si": 8, "O_O_bonds": 0}, "structure_from_the_learned_potentials": {"cell_angstrom": [10.5, 10.5, 29.0], "elements": "Si O Si O O O O O O Si O O Si O O O Si O O O Si O O O Si O O O O O Si O Si Si Si Si Si Si O O O O O Si Si O O O Si O O Si O Si Si O O Si O Si O O O O Si O O O O O Si O O Hf O O O O O O O O Hf Hf O Hf O O Hf O O O O O O O O O Hf Hf Hf Hf Hf Hf Hf O Hf O O O O O Hf Hf Hf Hf O O O Hf O O O Hf O O O Hf O O O O O Hf Hf O O O O Hf O Hf O O Ti O Ti O O Ti Eu Ti O O O O O O O O O O Ti Ti O O Eu", "tags": "00101001100001000111111100000101000011100011011011010110011001000110111021122122111211212121211222121211122111121121221122221122221212211212122111111111111111111111111", "positions_angstrom": [[4.132, 8.754, 6.081], [2.688, 8.373, 5.379], [0.384, 0.268, 14.085], [7.721, 10.191, 6.442], [9.024, 6.881, 14.362], [3.812, 10.216, 6.689], [1.936, 1.716, 6.199], [4.188, 4.319, 10.506], [4.449, 0.222, 13.931], [5.612, 3.394, 6.793], [0.353, 2.418, 8.289], [10.269, 0.332, 6.795], [8.254, 7.881, 8.616], [9.3, 2.844, 10.441], [8.756, 3.938, 8.051], [3.432, 5.638, 8.499], [9.342, 2.672, 8.883], [1.988, 2.444, 10.844], [0.168, 8.432, 11.709], [6.298, 2.792, 10.758], [3.838, 8.169, 11.431], [6.572, 5.302, 9.991], [5.514, 3.639, 13.143], [1.932, 6.015, 10.371], [0.407, 1.832, 6.751], [3.043, 1.366, 8.469], [9.001, 9.326, 8.599], [4.945, 4.82, 6.37], [0.233, 7.231, 5.701], [0.746, 0.38, 12.493], [9.237, 6.753, 6.139], [3.475, 8.022, 9.842], [8.638, 3.799, 6.425], [2.546, 6.866, 9.124], [3.883, 5.871, 6.944], [1.753, 7.31, 6.226], [1.236, 9.638, 11.565], [6.514, 2.679, 12.347], [3.982, 0.87, 11.106], [9.83, 2.774, 5.924], [2.514, 5.866, 6.049], [5.71, 3.415, 8.397], [0.149, 3.568, 12.488], [1.698, 3.075, 12.34], [7.04, 8.724, 6.223], [8.055, 3.033, 12.717], [6.914, 9.315, 15.026], [8.46, 1.379, 8.405], [5.653, 3.991, 9.888], [2.967, 3.44, 18.026], [4.424, 7.41, 6.969], [7.504, 6.119, 11.052], [5.634, 8.903, 5.419], [3.154, 5.324, 11.243], [9.221, 3.709, 11.798], [9.16, 6.843, 7.762], [8.917, 5.226, 5.711], [2.681, 1.17, 10.083], [7.98, 7.399, 10.142], [3.354, 1.25, 6.9], [6.888, 8.104, 7.745], [1.666, 10.38, 10.167], [7.098, 3.296, 6.128], [4.581, 2.198, 6.389], [8.854, 0.055, 7.555], [6.259, 1.043, 12.651], [5.109, 9.131, 11.821], [1.863, 7.658, 7.846], [5.459, 0.392, 16.487], [4.032, 6.582, 11.868], [4.825, 0.178, 12.316], [8.114, 7.74, 5.476], [9.1, 1.534, 23.567], [6.854, 1.479, 17.758], [7.736, 6.703, 17.503], [6.291, 1.532, 23.617], [9.101, 5.036, 23.564], [7.82, 8.47, 20.024], [1.361, 3.283, 21.805], [3.856, 8.532, 23.568], [2.65, 8.583, 20.024], [0.217, 0.204, 18.571], [1.478, 4.902, 18.309], [10.395, 10.281, 23.193], [1.326, 7.299, 14.252], [4.348, 3.217, 19.452], [3.851, 1.539, 23.562], [6.687, 6.341, 12.423], [7.728, 1.533, 22.094], [7.55, 1.638, 15.689], [3.892, 6.782, 21.608], [5.316, 1.281, 19.266], [9.107, 8.534, 23.567], [4.656, 4.359, 15.625], [7.653, 10.11, 17.947], [3.848, 5.036, 23.568], [6.29, 5.032, 23.618], [3.886, 3.29, 21.608], [5.698, 5.085, 17.107], [5.145, 6.783, 23.193], [5.407, 5.561, 13.824], [2.48, 5.034, 22.092], [9.181, 3.407, 19.47], [8.74, 6.768, 19.356], [3.904, 6.864, 19.374], [6.611, 3.283, 21.804], [10.398, 6.783, 23.189], [8.143, 1.538, 19.871], [10.033, 1.521, 14.594], [10.034, 5.344, 18.595], [10.17, 8.26, 19.161], [9.137, 3.282, 21.61], [2.58, 7.155, 15.866], [1.683, 1.605, 18.126], [7.728, 5.033, 22.093], [4.01, 10.235, 19.556], [9.14, 10.282, 21.609], [1.041, 5.034, 23.615], [0.598, 3.084, 19.213], [8.985, 10.085, 19.433], [1.041, 1.532, 23.621], [6.297, 8.534, 23.619], [6.614, 10.282, 21.801], [5.14, 3.283, 23.191], [8.588, 2.688, 17.681], [3.843, 8.843, 16.092], [6.616, 6.784, 21.807], [5.148, 10.281, 23.192], [1.364, 10.284, 21.805], [3.891, 10.28, 21.61], [5.856, 3.254, 17.921], [9.141, 6.784, 21.607], [3.987, 6.662, 14.507], [2.483, 8.534, 22.094], [2.477, 1.534, 22.094], [2.81, 1.578, 19.931], [9.943, 9.448, 14.219], [1.367, 6.785, 21.799], [5.076, 5.158, 19.246], [10.391, 3.282, 23.194], [2.658, 10.212, 18.068], [7.732, 8.533, 22.095], [1.048, 8.532, 23.616], [3.017, 1.548, 16.46], [10.359, 7.857, 13.512], [8.845, 5.246, 11.435], [1.299, 8.793, 18.345], [2.507, 4.524, 12.453], [7.94, 4.983, 19.994], [3.382, 0.007, 15.556], [2.659, 3.437, 15.461], [6.409, 0.42, 14.859], [2.214, 6.922, 18.216], [2.631, 8.973, 12.148], [2.204, 2.352, 13.654], [1.07, 8.442, 16.682], [6.742, 5.762, 15.359], [5.085, 8.618, 19.064], [0.63, 2.719, 16.656], [1.824, 5.291, 16.319], [2.619, 5.122, 19.99], [4.623, 6.73, 17.311], [9.433, 2.615, 15.931], [8.503, 6.016, 15.776], [9.155, 4.366, 15.544], [1.751, 10.366, 14.863], [5.99, 8.605, 16.99]]}, "structure_after_r2SCAN": {"cell_angstrom": [10.5, 10.5, 29.0], "elements": "Si O Si O O O O O O Si O O Si O O O Si O O O Si O O O Si O O O O O Si O Si Si Si Si Si Si O O O O O Si Si O O O Si O O Si O Si Si O O Si O Si O O O O Si O O O O O Si O O Hf O O O O O O O O Hf Hf O Hf O O Hf O O O O O O O O O Hf Hf Hf Hf Hf Hf Hf O Hf O O O O O Hf Hf Hf Hf O O O Hf O O O Hf O O O Hf O O O O O Hf Hf O O O O Hf O Hf O O Ti O Ti O O Ti Eu Ti O O O O O O O O O O Ti Ti O O Eu", "tags": "00101001100001000111111100000101000011100011011011010110011001000110111021122122111211212121211222121211122111121121221122221122221212211212122111111111111111111111111", "positions_angstrom": [[4.132, 8.754, 6.081], [2.688, 8.373, 5.379], [0.311, 0.055, 14.002], [7.721, 10.191, 6.442], [9.239, 6.51, 14.024], [3.812, 10.216, 6.689], [1.936, 1.716, 6.199], [4.216, 4.371, 10.545], [4.387, 0.154, 13.838], [5.612, 3.394, 6.793], [0.353, 2.418, 8.289], [10.269, 0.332, 6.795], [8.254, 7.881, 8.616], [9.29, 2.792, 10.447], [8.756, 3.938, 8.051], [3.432, 5.638, 8.499], [9.342, 2.672, 8.883], [1.942, 2.439, 10.81], [0.247, 8.354, 11.461], [6.299, 2.798, 10.732], [3.858, 8.17, 11.383], [6.61, 5.294, 9.912], [5.441, 3.516, 13.126], [1.937, 6.032, 10.377], [0.407, 1.832, 6.751], [3.043, 1.366, 8.469], [9.001, 9.326, 8.599], [4.945, 4.82, 6.37], [0.233, 7.231, 5.701], [0.714, 0.284, 12.437], [9.237, 6.753, 6.139], [3.507, 8.012, 9.801], [8.638, 3.799, 6.425], [2.546, 6.866, 9.124], [3.883, 5.871, 6.944], [1.753, 7.31, 6.226], [1.253, 9.613, 11.453], [6.493, 2.622, 12.311], [3.965, 0.883, 11.044], [9.83, 2.774, 5.924], [2.514, 5.866, 6.049], [5.71, 3.415, 8.397], [0.109, 3.468, 12.536], [1.676, 3.037, 12.325], [7.04, 8.724, 6.223], [8.011, 3.036, 12.711], [6.954, 9.253, 14.74], [8.46, 1.379, 8.405], [5.65, 4.009, 9.877], [3.042, 3.313, 17.784], [4.424, 7.41, 6.969], [7.529, 6.073, 11.005], [5.634, 8.903, 5.419], [3.151, 5.351, 11.279], [9.211, 3.669, 11.792], [9.16, 6.843, 7.762], [8.917, 5.226, 5.711], [2.655, 1.184, 10.05], [7.994, 7.389, 10.144], [3.354, 1.25, 6.9], [6.888, 8.104, 7.745], [1.655, 10.388, 10.081], [7.098, 3.296, 6.128], [4.581, 2.198, 6.389], [8.854, 0.055, 7.555], [6.225, 0.996, 12.58], [5.136, 9.128, 11.734], [1.863, 7.658, 7.846], [5.416, 0.147, 16.363], [3.994, 6.625, 11.915], [4.784, 0.152, 12.234], [8.114, 7.74, 5.476], [9.12, 1.353, 23.29], [6.851, 1.274, 17.59], [7.806, 6.467, 17.451], [6.311, 1.35, 23.34], [9.121, 4.855, 23.288], [7.877, 8.302, 19.767], [1.381, 3.102, 21.529], [3.876, 8.351, 23.291], [2.629, 8.434, 19.737], [0.287, -0.002, 18.288], [1.515, 4.712, 18.067], [10.415, 10.1, 22.917], [1.491, 7.198, 13.93], [4.395, 3.028, 19.226], [3.871, 1.358, 23.286], [6.693, 6.195, 12.373], [7.748, 1.352, 21.817], [7.423, 1.569, 15.556], [3.912, 6.601, 21.331], [5.293, 1.069, 19.03], [9.127, 8.353, 23.291], [5.376, 4.135, 15.639], [7.737, 9.949, 17.697], [3.868, 4.855, 23.292], [6.31, 4.851, 23.342], [3.906, 3.108, 21.331], [6.089, 5.012, 17.252], [5.165, 6.602, 22.917], [5.568, 5.383, 13.893], [2.5, 4.853, 21.815], [9.236, 3.229, 19.232], [8.861, 6.595, 19.215], [3.935, 6.695, 19.123], [6.631, 3.102, 21.528], [10.418, 6.602, 22.913], [8.173, 1.338, 19.65], [9.844, 1.231, 14.478], [10.102, 5.166, 18.433], [10.228, 8.1, 18.962], [9.157, 3.101, 21.334], [2.528, 6.931, 15.635], [1.696, 1.459, 17.803], [7.748, 4.852, 21.817], [3.987, 10.051, 19.262], [9.16, 10.1, 21.333], [1.061, 4.852, 23.338], [0.644, 2.902, 18.937], [9.04, 9.914, 19.177], [1.061, 1.351, 23.344], [6.317, 8.353, 23.343], [6.634, 10.101, 21.525], [5.16, 3.102, 22.915], [8.654, 2.405, 17.508], [3.85, 8.515, 15.732], [6.636, 6.603, 21.53], [5.168, 10.1, 22.915], [1.384, 10.102, 21.529], [3.911, 10.099, 21.334], [6.063, 3.113, 17.98], [9.161, 6.603, 21.331], [3.811, 5.864, 14.493], [2.503, 8.353, 21.817], [2.497, 1.352, 21.818], [2.797, 1.366, 19.629], [9.973, 9.158, 14.03], [1.387, 6.604, 21.523], [5.107, 4.983, 19.157], [10.411, 3.101, 22.917], [2.713, 10.01, 17.646], [7.752, 8.352, 21.818], [1.068, 8.35, 23.34], [3.082, 1.47, 16.244], [10.459, 7.641, 13.207], [8.883, 5.203, 11.372], [1.297, 8.617, 18.059], [2.427, 4.507, 12.41], [7.969, 4.794, 19.728], [3.343, -0.184, 15.494], [3.158, 3.505, 15.225], [6.332, 0.341, 14.7], [2.295, 6.76, 17.906], [2.665, 9.026, 12.073], [2.274, 2.291, 13.583], [0.916, 8.118, 16.434], [6.752, 6.295, 15.285], [5.071, 8.458, 18.826], [0.569, 2.562, 16.411], [1.786, 5.069, 16.093], [2.607, 4.996, 19.739], [4.774, 6.47, 17.207], [9.382, 2.475, 15.754], [8.554, 6.015, 15.581], [8.767, 4.254, 15.524], [1.664, 10.255, 14.854], [6.058, 8.357, 16.685]]}, "run_times": ["melt and quench of 2 cells with the learned potential PET-MAD, 64 runs (167 atoms): 2,162 to 5,588 s each on 4 vCPUs (AMD EPYC, Intel Xeon).", "r²SCAN relaxation in VASP, 128 runs (167 atoms): 905 to 18,581 s each on 16 vCPUs (AMD EPYC, Intel Xeon).", "HSE06 single point in VASP, 4 runs (167 atoms): 1,545 to 2,309 s each on 16 vCPUs (AMD EPYC)."]}